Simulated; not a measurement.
{"reaction": "[Ti(SMe)4]2 → 2 Ti(SMe)4", "what": "Splitting the dimer of tetrakis(methanethiolato)titanium, in the gas", "ligands": {"SMe": "methanethiolato"}, "about": "Each species is calculated as one uncharged molecule in vacuum, in its lowest form found, whatever its form in a real solid, liquid or vapour. Molecules are chosen to fill series, and some have never been made.", "series": ["Splitting the dimer of M(SMe)4, in the gas", "Splitting the dimer of TiZ4, in the gas"], "method": {"program": "The DFT code, in Gaussian basis sets, with all electrons and scalar relativity (X2C).", "structures": "Shapes, conformers and spins were searched with the learned potential OrbMol-v2. The lowest few of each spin were then relaxed in PBE0-D3(BJ), which also gave the harmonic vibrations. That used x2c-TZVPPall on C and H, and the energies' basis on other atoms.", "energies": "Single points on those structures, each with a search for lower electronic states, in x2c-TZVPPall (quadruple zeta from K on) with added diffuse functions, and with no counterpoise correction. Open shells are unrestricted, and so is a singlet where that lowers it. Each species has the spin that is lowest in ωB97M-V, which is the main method. ωB97M(2) is a double hybrid.", "thermal_terms": "An ideal gas at 1 bar, of rigid rotors with PBE0-D3(BJ)'s unscaled harmonic vibrations. The entropy of modes under about 100 cm⁻¹ is damped by Grimme's formula. Only one conformer counts, so entropies and free energies of floppy molecules are rough. All the methods share these terms, and the spin–orbit shift.", "charges_and_bond_orders": "Intrinsic charges and spin populations come from the DFT code's own form of intrinsic atomic orbitals, and bond orders are Wiberg–Mayer indices in similar orbitals.", "spin_orbit_coupling": "Only degenerate radicals' first-order lowering is counted, from their PBE0 orbitals, or for a free atom from the DFT code's built-in PBE atom."}, "check_against_measurements": "This reaction counts as unchecked, as the check had too few cases like it. On 20 measured enthalpies of splitting dimers (halides of Li, Na, K, Al, Ga, In, Sn and Fe, and Al2Me6), ωB97M-V is off by a mean of 5 kJ/mol (3.1%), and passes the marks that were set beforehand.", "check_of_the_search": "Of 139 random reactions that were searched again, with 2.5 times the effort and other random starts, 0 of 263 species and 2 of 32 saddles came out over 4 kJ/mol lower. The largest fall in a barrier was 41 kJ/mol (13%). The reaction enthalpies moved by a mean of 0.1 kJ/mol (0.04%). That leaves out 1 whose repeat hadn't ended.", "products_less_reactants": {"enthalpy_at_298_K_kJ_per_mol": {"ωB97M-V": 128.7, "PBE0-D3(BJ)": 147.7, "r²SCAN-D4": 113.7, "ωB97M(2)": 153.5}, "agreement": "The 4 values agree on its sign. They span 40 kJ/mol, or 31% of ωB97M-V's.", "its_parts_kJ_per_mol": {"ωB97M-V electronic energy": 134.9, "spin–orbit shift": 0.0, "PBE0-D3(BJ) zero-point energy": -11.3, "heating to 298 K": 5.2}, "PBE0-D3(BJ)_entropy_at_298_K_J_per_mol_K": 274, "ωB97M-V_Gibbs_energy_at_1_bar_kJ_per_mol": {"298 K": 47, "500 K": -1, "700 K": -46}, "D3(BJ)_dispersion's_part_of_PBE0's_value_kJ_per_mol": 67.1}, "ceilings_on_the_rate": {"method": "A rough ceiling, as no path was searched: the equilibrium constant, times the rate at which the two products would rejoin if every collision of hard spheres 5 Å across did so, and at most kT/h. A barrier to rejoining, a change of spin or the need to line up makes the real rate lower, perhaps by powers of ten. It's the forward rate alone, in the high-pressure limit, so a small molecule at a reactor's pressure can be far slower, and a surface far faster. The rates aren't checked against measurements, and an error of 10 kJ/mol changes one 8-fold at 300 °C. The methods share their entropies, whose error can be tenfold too, and isn't in the spread.", "200 °C": {"log10_of_the_rate_per_s": {"ωB97M-V": 8.7, "PBE0-D3(BJ)": 6.6, "r²SCAN-D4": 10.4, "ωB97M(2)": 6.0}, "spread_across_methods_in_powers_of_ten": 4.4, "in_ωB97M-V": {"set_by": "the products' parting", "ΔH_kJ_per_mol": 126, "log10_of_the_prefactor_of_exp(−ΔH/RT)_per_s": 22.7}}, "300 °C": {"log10_of_the_rate_per_s": {"ωB97M-V": 10.9, "PBE0-D3(BJ)": 9.1, "r²SCAN-D4": 12.2, "ωB97M(2)": 8.6}, "spread_across_methods_in_powers_of_ten": 3.6, "in_ωB97M-V": {"set_by": "the products' parting", "ΔH_kJ_per_mol": 125, "log10_of_the_prefactor_of_exp(−ΔH/RT)_per_s": 22.2}}, "400 °C": {"log10_of_the_rate_per_s": {"ωB97M-V": 12.3, "PBE0-D3(BJ)": 10.8, "r²SCAN-D4": 13.1, "ωB97M(2)": 10.4}, "spread_across_methods_in_powers_of_ten": 2.8, "at the cap that kT/h sets": ["r²SCAN-D4"], "in_ωB97M-V": {"set_by": "the products' parting", "ΔH_kJ_per_mol": 123, "log10_of_the_prefactor_of_exp(−ΔH/RT)_per_s": 21.9}}}, "species": [{"species": "[Ti(SMe)4]2", "name": "tetrakis(methanethiolato)titanium dimer", "formula": "C8H24S8Ti2", "spin": "singlet", "starts_relaxed": {"by the learned potential": 88, "by DFT, until clearly higher": 4}, "in_PBE0-D3(BJ)": {"bonds_to_the_centre": [{"ligand": "SMe", "count": 3, "distances_Å": {"Ti–S": 2.307}, "bond_order": 1.03, "relaxed_force_constant_N_per_m": 167, "ligand's_intrinsic_charge_e": -0.29}, {"ligand": "SMe", "count": 1, "distances_Å": {"Ti–S": 2.287}, "bond_order": 1.07, "relaxed_force_constant_N_per_m": 184, "ligand's_intrinsic_charge_e": -0.22}, {"ligand": "SMe", "count": 2, "binds": "bridging", "distances_Å": {"Ti–S": [2.355, 2.636]}, "sum_of_those_bonds'_orders": 1.17, "ligand's_intrinsic_charge_e": -0.16}, {"ligand": "SMe", "count": 1, "distances_Å": {"Ti–S": 2.264}, "bond_order": 1.01, "relaxed_force_constant_N_per_m": 195, "ligand's_intrinsic_charge_e": -0.22}, {"ligand": "SMe", "count": 1, "binds": "bridging", "distances_Å": {"Ti–S": [2.495, 2.502]}, "sum_of_those_bonds'_orders": 1.05, "ligand's_intrinsic_charge_e": -0.22}], "angles_degrees": {"S–Ti–S": [70, 81, 87, 90, 101, 102, 107, 123, 128, 157]}, "distance_between_the_centres_Å": 3.28, "bond_order_between_the_centres": 0.04, "centre's_charge_e": {"intrinsic": 0.95, "Bader": 1.84}, "dipole_moment_D": 3.54, "highest_filled_level_eV": -6.36, "orbital_gap_eV": 3.72, "zero_point_energy_kJ_per_mol": 830.4, "entropy_at_298_K_J_per_mol_K": 852, "strongest_harmonic_infrared_bands_[cm⁻¹,km/mol]": [[401, 111], [412, 130], [421, 108], [452, 123], [3064, 93]], "atoms_Å": "Ti 0.000 0.000 0.000; C 0.029 2.365 -4.757; S -1.061 0.920 -4.806; H 0.980 2.131 -4.282; H -0.442 3.187 -4.221; H 0.207 2.671 -5.788; C -1.423 -2.534 -4.943; S -2.713 -1.674 -4.011; H -1.896 -3.325 -5.524; H -0.693 -2.968 -4.260; H -0.925 -1.832 -5.613; C -4.341 1.730 -3.717; S -3.659 1.033 -2.185; H -4.429 0.949 -4.469; H -5.326 2.133 -3.485; H -3.694 2.518 -4.097; C 2.019 -2.616 0.486; S 1.993 -0.831 0.811; H 2.343 -2.813 -0.534; H 2.722 -3.064 1.186; H 1.035 -3.054 0.636; Ti -1.709 -0.015 -2.800; C -3.424 -0.693 0.550; S -1.997 -1.167 -0.446; H -3.265 -1.050 1.566; H -3.573 0.383 0.543; H -4.293 -1.181 0.112; C 0.523 1.802 1.889; S -1.071 0.955 1.751; H 1.171 1.670 0.997; H 0.352 2.876 1.954; H 1.088 1.436 2.743; C 1.760 -0.767 -2.886; S 0.261 -1.372 -2.067; H 2.625 -1.089 -2.308; H 1.759 0.318 -2.959; H 1.786 -1.197 -3.886; C -0.992 3.167 -1.021; S -0.104 1.708 -1.614; H -0.356 3.717 -0.330; H -1.919 2.867 -0.541; H -1.210 3.792 -1.885"}}, {"species": "Ti(SMe)4", "name": "tetrakis(methanethiolato)titanium", "formula": "C4H12S4Ti", "spin": "singlet", "starts_relaxed": {"by the learned potential": 32, "by DFT, until clearly higher": 3}, "in_PBE0-D3(BJ)": {"bonds_to_the_centre": [{"ligand": "SMe", "count": 3, "distances_Å": {"Ti–S": 2.263}, "bond_order": 1.11, "relaxed_force_constant_N_per_m": 209, "ligand's_intrinsic_charge_e": -0.23}, {"ligand": "SMe", "count": 1, "distances_Å": {"Ti–S": 2.283}, "bond_order": 1.05, "relaxed_force_constant_N_per_m": 191, "ligand's_intrinsic_charge_e": -0.27}], "angles_degrees": {"S–Ti–S": [104, 107, 108, 110, 111, 116]}, "centre's_charge_e": {"intrinsic": 0.99, "Bader": 1.83}, "dipole_moment_D": 0.85, "highest_filled_level_eV": -6.94, "orbital_gap_eV": 4.52, "zero_point_energy_kJ_per_mol": 409.5, "entropy_at_298_K_J_per_mol_K": 563, "strongest_harmonic_infrared_bands_[cm⁻¹,km/mol]": [[449, 122], [464, 95], [480, 92], [1343, 27], [3068, 36]], "atoms_Å": "Ti 0.000 0.000 0.000; C 2.571 1.617 0.924; S 0.857 1.443 1.518; H 3.176 1.939 1.771; H 2.613 2.365 0.135; H 2.958 0.671 0.550; C -2.371 -1.296 1.798; S -2.245 -0.161 0.380; H -3.379 -1.202 2.199; H -2.200 -2.319 1.472; H -1.651 -1.036 2.570; C -0.671 1.844 -1.973; S 0.615 0.559 -2.101; H -1.469 1.638 -2.682; H -0.223 2.816 -2.166; H -1.127 1.901 -0.971; C 0.287 -2.941 -0.860; S 1.017 -1.956 0.491; H -0.017 -3.902 -0.449; H -0.587 -2.453 -1.294; H 1.032 -3.092 -1.638"}}], "notes_on_the_results": {"remarks": ["The dimer is bridged by 3 SMe."]}, "run_times": ["search over shapes, conformers and spins, with the learned potential OrbMol-v2, 2 runs (21 to 42 atoms): 184 to 1,547 s each on 4 vCPUs (AMD EPYC).", "PBE0-D3(BJ) relaxations and vibrations, in the DFT code (42 atoms): 2,419 s on 32 vCPUs (AMD EPYC).", "single points in four functionals, with PBE0's charges and bond orders, in the DFT code (42 atoms): 393 s on 32 vCPUs (AMD EPYC).", "PBE0-D3(BJ) relaxations and vibrations, in the DFT code (21 atoms): 893 s on 8 vCPUs (AMD EPYC).", "single points in four functionals, with PBE0's charges and bond orders, in the DFT code (21 atoms): 164 s on 8 vCPUs (AMD EPYC)."]}